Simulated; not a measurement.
{"formula": "Rb3Fe2Se4", "space_group": "Pnma", "property": "magnetic ground state among collinear orders", "method": {"name": "r²SCAN+rVV10", "program": "dft", "known_error": "On insulators without a U in our tests, it told rightly whether a magnet has a net moment or is an antiferromagnet in 124 of 135, missed measured ordered moments by 0.4 μB on average, and gave an order to 9 of 22 that really have none. Its competing phases and elements may have used any of our builds. Put on one zero, their energies agreed within 0.13 meV per atom in nine of ten, but about one magnetic run in fifty ended in another state."}, "notes": ["The moments are spins alone, and a site's is that within a sphere whose radius is about 0.4 of its atom's shortest bond.", "A label such as Se1 counts that element's sites, in the structure's order.", "Without a U, the gap in r²SCAN+rVV10 of a compound with moments on an open d shell can be several times too narrow."], "caution": "Some of these results are doubtful; see the notes after them.", "structure": {"cell": {"a": 7.687, "b": 11.221, "c": 12.447}, "sites": [["Rb", "4c", 0.0855, 0.25, 0.2326], ["Rb", "8d", 0.072, 0.0678, 0.8654], ["Fe", "8d", 0.0468, 0.1299, 0.5284], ["Se", "4c", 0.2948, 0.25, 0.4672], ["Se", "4c", 0.4109, 0.25, 0.8347], ["Se", "8d", 0.1503, 0.5561, 0.6074]], "relaxed_in": "r²SCAN+rVV10", "starting_structure": "a measured one from the Crystallography Open Database"}, "values": {"magnetic_order": "antiferromagnetic", "kind_of_order_is_decided_in_this_method": true, "net_moment_μB_per_formula_unit": 0.0, "site_moments_μB": {"Fe": [3.47, -3.47], "Se1": [0.15, -0.15], "Se2": [0.18, -0.18]}, "list_of_orders": [{"order": "the ground state's order (spins opposed in none of the Fe–Fe pairs at 2.66 Å, all at 3.26 Å and all at 6.64 Å)", "energy_meV_per_magnetic_atom": -118}, {"order": "spins opposed in none of the Fe–Fe pairs at 2.66 Å, all at 3.26 Å and half at 6.64 Å", "energy_meV_per_magnetic_atom": -117}, {"order": "spins opposed in none of the Fe–Fe pairs at 2.66 Å, all at 3.26 Å and none at 6.64 Å", "energy_meV_per_magnetic_atom": -117}, {"order": "spins opposed in half of the Fe–Fe pairs at 2.66 Å, half at 3.26 Å and half at 6.64 Å", "energy_meV_per_magnetic_atom": -87}, {"order": "spins opposed in all of the Fe–Fe pairs at 2.66 Å, none at 3.26 Å and none at 6.64 Å", "energy_meV_per_magnetic_atom": -58}, {"order": "parallel spins", "energy_meV_per_magnetic_atom": 0}]}, "ground_state": {"method": "r²SCAN+rVV10", "program": "dft", "energy_above_hull_meV_per_atom": 0}, "notes_on_the_results": {"notes": ["By their coarse meshes of k-points, the list's energies can be several meV off.", "Spins are parallel out to 2.70 Å, and opposed in all of the Fe–Fe pairs at 3.08 Å. The spins form (011) layers 1.7 to 2.6 Å apart, two up and two down.", "This is the lowest state found from 32 collinear starts. The list's distances and energies, per Fe, are from rougher runs with fewer k-points, on the structure relaxed from parallel spins. With the two compared states relaxed and with the full k-points, this state lies 137 meV per Fe below parallel spins. The list leaves out further states, from −79 up."]}}